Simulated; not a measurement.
{"formula": "ZrNb(PO4)3", "space_group": "R3c", "property": "orbital make-up of the electronic states", "method": {"name": "r²SCAN, with Löwdin's projections of the states", "program": "our DFT code", "known_error": "In our tests on 61 crystals, our DFT code and VASP agreed within 0.05 eV on a centre and 1 point on a share nine times in ten, but another choice of orbitals often changes a share by 10 to 60% of itself, and typically moves a centre by 0.1 eV, or by 0.3 for an early metal's d and 0.7 for a metal's p."}, "notes": ["Our DFT code projects the states on free atoms' orbitals, made orthogonal by Löwdin's method, and our own script averages over energy, so counts and shares are approximate.", "A shell's centre is the mean energy of the middle 80% of its filled states, over all its element's atoms, and its marks are the means around their 10% and 90% points. Its count includes its share of the bonds, so a formally empty shell has one too.", "What a shell has below the lowest energy that is counted, as in the 2s bands of N, O and F, is left out, so its count can be short.", "Energies are from the valence-band top, and states are counted down to −12 eV. A shell may have gaps between its marks, so its centre is a mean and needn't be a level. Weight in a distant band can pull a mark far out, and the centre too.", "The shares of the highest filled and the lowest empty state are means over any states that are degenerate with them. Those within 0.3 eV can differ, since a flatter band nearby can outweigh that state.", "The rest of the states lies in shells that aren't named, such as most elements' outer s, or in no orbital, as between the atoms. Most metals' empty p shells aren't projected on, so their neighbours' counts and shares take in part of that weight.", "The remaining notes are on the crystal's structure and ground state.", "In a wide-gap oxide of Ti, V, Nb, Ta, Mo or W, the gap in r²SCAN is typically 0 to 15% below the measured edge of absorption, by our tests."], "values": {"filled_shells": {"Zr 4d": {"electrons_per_atom": 1.7, "centre_eV": -3.85, "lower_mark_eV": -7.2, "upper_mark_eV": -1.2}, "Nb 4d": {"electrons_per_atom": 2.5, "centre_eV": -4.52, "lower_mark_eV": -8.3, "upper_mark_eV": -1.7}, "P 3p": {"electrons_per_atom": 1.0, "centre_eV": -5.08, "lower_mark_eV": -6.5, "upper_mark_eV": -2.2}, "O 2p": {"electrons_per_atom": 5.0, "centre_eV": -2.79, "lower_mark_eV": -6.4, "upper_mark_eV": -0.4}}, "shares_within_0.3_eV_of_the_valence_band_top_percent": {"O 2p": 98, "the rest": 1}, "shares_within_0.3_eV_of_the_conduction_band_bottom_percent": {"Nb 4d": 68, "O 2p": 22, "P 3p": 4, "Zr 4d": 1, "the rest": 6}, "shares_of_the_highest_filled_state_percent": {"O 2p": 99, "the rest": 1}, "shares_of_the_lowest_empty_state_percent": {"Nb 4d": 68, "O 2p": 19, "P 3p": 5, "Zr 4d": 1, "the rest": 7}}, "structure": {"cell": {"a": 8.811, "c": 22.519}, "sites": [["Zr", "6a", 0, 0, -0.0022], ["Nb", "6a", 0, 0, 0.2159], ["P", "18b", 0.0584, 0.3805, 0.2749], ["O", "18b", 0.0201, 0.1954, 0.5537], ["O", "18b", 0.0463, 0.2002, 0.2653], ["O", "18b", 0.1418, 0.458, 0.6182], ["O", "18b", 0.1755, 0.4663, 0.3299]], "relaxed_in": "r²SCAN", "starting_structure": "a calculated one from the Materials Project"}, "ground_state": {"method": "r²SCAN", "program": "our DFT code", "energy_above_hull_meV_per_atom": 0, "magnetic_order": "none"}, "run_times": {"this_property": ["Our DFT code, r²SCAN single point with density of states (34 atoms, 4×4×4 k-mesh, 8×8×8 k-mesh for the density of states): 1.8 min on 16 vCPUs (AMD EPYC)."]}}